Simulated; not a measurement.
{"formula": "ZnO", "crystal": "ZnO", "space_group": "P6_3mc", "property": "how much a point defect lowers the lattice thermal conductivity", "of": {"defect": "V on Zn's site", "site": "2b (0.3333, 0.6667, -0.0003)", "charge": 3, "unpaired_electrons": 0, "guest's_distance_from_that_site_in_r²SCAN_Å": 0.02, "masses_amu": {"V": 50.9, "Zn": 65.4}, "1e20_per_cm3_as_percent_of_the_atoms": 0.12}, "series": ["Defects on Zn's site in ZnO, at a charge of +3, as scatterers of heat", "V on Zn's site in ZnO, at each charge, as a scatterer of heat", "V on Zn's site in different crystals, at a charge of +3, as a scatterer of heat"], "method": {"programs": "VASP 6.6.1 for the forces, phono3py 4.13 for three-phonon scattering and the Boltzmann equation, FourPhonon 1.3 for four-phonon scattering, and our own scripts for the sum over the three lowest branches, isotope scattering (by Tamura's formula), relaxations, force constants and T-matrix", "steps": ["The defect's spin and starting structure were taken from a separate search of ours in VASP, among several structures. By that search's energies in r²SCAN, set against HSE06's band edges, this is its stable charge for Fermi levels from 0 to 1.01 eV above the valence-band top, in a gap of 2.54 eV.", "It was relaxed in r²SCAN in supercells of 72 and 192 sites, and from r²SCAN's structure in HSE06 and in PBEsol in 72, each at that method's own lattice constants, in a uniform background charge. Since one k-point can distort a defect in the small supercell, r²SCAN relaxed it there with 3 symmetric ones, and the force that one alone then leaves was taken out of the other two methods' relaxations. Its distances and stretching constants are given for the large supercell in r²SCAN, and for the small one in the other two.", "In each of those, force constants were calculated for the guest and its first neighbours, and for any far-moved or spin-bearing atoms and their neighbours, by moves of ±0.02 Å, with symmetry used for equivalent atoms. In r²SCAN's small supercell that was done for the nearest 18 atoms, out to about the second neighbours, and every method takes the outer ones' part from there. HSE06 and PBEsol take the change from the small supercell to the large one from r²SCAN. Further out, to about 9 Å, the change in the force constants comes from the defect's strain and the pure crystal's third-order constants.", "Each phonon's rate of scattering is the T-matrix's, which holds to all orders for one defect in an endless crystal (after Mingo and others, 2010). It's averaged over the defect's orientations, multiplied by the concentration, and added to the phonon's other rates. A rate that is given for a frequency is a weighted mean over the phonons within about 12% of it, each scaled to it as the fourth power (or within about 20% and as the square, for the pure crystal's). So near a sharp resonance it can be far from the rate at that very frequency. Mass and bonds interfere, so their separate parts don't add up to the whole. A resonance here is a frequency at which one scattering channel's phase shift rises through an odd multiple of π/2, where that channel scatters as strongly as it can. It may be sharp or very broad, and is counted only if the shift goes on by at least 0.1π before it falls back. The shifts are found with the crystal's spectrum smoothed over about 0.2% of its highest frequency, so a resonance that needs a sharper feature of that spectrum, such as a flat band's edge, isn't counted. In 200 tests on coarser grids of frequencies and wavevectors, 96% gave the same result within 3%. In the others the lowest resonance moved by up to 60%, or was found on only one grid.", "The pure crystal was relaxed in each method, at 0 K and with no thermal expansion. HSE06's was relaxed in r²SCAN with the hybrid's change in the forces and stress added, as found in a supercell of 72 atoms.", "Its harmonic force constants come from moving each atom by ±0.02 Å, in r²SCAN in a supercell of 192 atoms. HSE06's and PBEsol's are those, plus the method's own difference from r²SCAN in 72 atoms. Each supercell has one k-point, away from Γ, and a cutoff of 420 eV. The dipoles' long-range part has VASP's Born charges in PBEsol, and the electronic permittivity in r²SCAN from our DFT code. It's multiplied by 1.09 in HSE06 and 0.88 in PBEsol, as fitted to their distant force constants.", "Its third- and fourth-order constants were fitted to the forces in small, randomly shaken supercells, in r²SCAN and in PBEsol. HSE06 has no fit of its own. It takes r²SCAN's, with the third order multiplied by 0.94, the ratio of the two methods' cubic forces in one shaken supercell.", "The conductivity is the lattice's alone, with three-phonon, four-phonon and natural isotope scattering, and is a mean over directions unless one is named. Relaxation times were summed over a mesh of 10,625 wavevectors, except in the three lowest branches, which our own script summed over 6,000 distinct ones that crowd towards Γ. There the three- and four-phonon rates are interpolated, with the three-phonon ones near Γ calculated on meshes two and four times as fine. For longer waves than were calculated, both are taken to fall as the square of the frequency. What the full solution of the Boltzmann equation adds to the relaxation times' result was taken from a mesh of 2,025 wavevectors, and the tunnelling between branches was added."], "known_error": "This method missed our pass mark against measurements at 300 K. For 11 impurities that give few free carriers, r²SCAN's added thermal resistivity is typically off by a factor of 1.6, either way, where the mark was 1.5. The worst three are off by 2.5 to 3, and the conductivity itself typically by 22%. Of 21 pairs of their samples that differ clearly, 15 are in the right order. A twelfth impurity gave no result. No oxide is in that check. It's much worse for dopants that give free carriers. For five in Si, 3C-SiC and GaN, the measured added resistivity is typically four times r²SCAN's, and can be far more, probably because the carriers' own scattering is left out. So these values aren't those of a crystal with that many free carriers. The change in the force constants is cut off beyond the nearest atoms, in every method alike. Against r²SCAN's own forces for a frozen sound wave, on ten dopants, that put the bonds' part of the scattering off by about 10% in the middle of the acoustic band, and by a typical factor of 1.5 (2.7 at worst) at the lowest frequencies tested, either way. Against published calculations of 12 defects, r²SCAN's added resistivity is within 40% for nine. For three shallow dopants it's about two to four times smaller than theirs, which we haven't explained."}, "results": {"r²SCAN": {"mean_conductivity_at_300_K_without_free_carriers_W_per_m_K": {"pure": 45.6, "1e17 per cm³": 45.5, "1e18 per cm³": 44.9, "1e19 per cm³": 39.9, "1e20 per cm³": 23.9, "1e21 per cm³": 9.13}, "defects_per_cm3_that_lower_it_by": {"a tenth": 7.6e+18, "half": 1.1e+20}, "with_1e20_defects_per_cm3": {"fall_at_300_K_percent": 48, "added_thermal_resistivity_at_300_K_m_K_per_kW": 20, "conductivity_at_300_K_with_part_of_the_scattering_W_per_m_K": {"the change of mass alone": 44.9, "the change of the bonds alone": 23.8}, "other_conductivities_W_per_m_K": {"across c, at 300 K": {"pure": 44.1, "with_defects": 23.4}, "along c, at 300 K": {"pure": 48.6, "with_defects": 24.7}, "at 200 K": {"pure": 77.9, "with_defects": 33.4}, "at 400 K": {"pure": 31.5, "with_defects": 18.7}, "at 600 K": {"pure": 18.9, "with_defects": 13.0}, "with boundaries that limit free paths to 20 nm, at 300 K": {"pure": 11.0, "with_defects": 7.51}, "with boundaries that limit free paths to 100 nm, at 300 K": {"pure": 22.2, "with_defects": 12.2}, "with boundaries that limit free paths to 1000 nm, at 300 K": {"pure": 36.3, "with_defects": 18.4}}, "below_which_half_of_the_heat_is_carried_by_relaxation_times_at_300_K": {"frequency_THz": {"pure": 2.4}, "free_path_nm": {"pure": 98}}, "mean_scattering_rates_of_phonons_at_300_K_per_ns": {"1.5 THz": {"by_the_defects": 4.7, "by_their_mass_alone": 0.045, "by_their_bonds_alone": 4.9, "in_the_pure_crystal": 14}, "2 THz": {"by_the_defects": 22, "by_their_mass_alone": 0.16, "by_their_bonds_alone": 23, "in_the_pure_crystal": 22}, "3 THz": {"by_the_defects": 130, "by_their_mass_alone": 2.0, "by_their_bonds_alone": 130, "in_the_pure_crystal": 72}, "4 THz": {"by_the_defects": 110, "by_their_mass_alone": 4.2, "by_their_bonds_alone": 110, "in_the_pure_crystal": 120}}}, "lowest_resonance": {"frequency_THz": 2.5}, "the_guest's_neighbours": [{"to": "4 O", "distance_Å": 1.75, "stretching_constant_eV_per_Å2": 22.9}], "Zn's_neighbours_in_the_pure_crystal": [{"to": "3 O", "distance_Å": 1.97, "stretching_constant_eV_per_Å2": 6.0}, {"to": "1 O", "distance_Å": 1.98, "stretching_constant_eV_per_Å2": 5.6}], "principal_stiffnesses_against_moving_that_atom_alone_eV_per_Å2": {"V": [42.8, 45.0, 45.0], "Zn in the pure crystal": [10.8, 11.5, 11.5]}}, "HSE06": {"mean_conductivity_at_300_K_without_free_carriers_W_per_m_K": {"pure": 51.5, "1e17 per cm³": 51.4, "1e18 per cm³": 50.5, "1e19 per cm³": 43.9, "1e20 per cm³": 25.5, "1e21 per cm³": 9.79}, "defects_per_cm3_that_lower_it_by": {"a tenth": 6e+18, "half": 9.7e+19}, "with_1e20_defects_per_cm3": {"fall_at_300_K_percent": 51, "added_thermal_resistivity_at_300_K_m_K_per_kW": 20, "conductivity_at_300_K_with_part_of_the_scattering_W_per_m_K": {"the change of mass alone": 50.7, "the change of the bonds alone": 25.4}, "other_conductivities_W_per_m_K": {"across c, at 300 K": {"pure": 50.4, "with_defects": 25.4}, "along c, at 300 K": {"pure": 53.7, "with_defects": 25.7}, "at 200 K": {"pure": 88.8, "with_defects": 35.8}, "at 400 K": {"pure": 35.4, "with_defects": 19.9}, "at 600 K": {"pure": 21.1, "with_defects": 13.9}, "with boundaries that limit free paths to 20 nm, at 300 K": {"pure": 11.0, "with_defects": 7.31}, "with boundaries that limit free paths to 100 nm, at 300 K": {"pure": 22.6, "with_defects": 11.8}, "with boundaries that limit free paths to 1000 nm, at 300 K": {"pure": 39.1, "with_defects": 18.4}}, "below_which_half_of_the_heat_is_carried_by_relaxation_times_at_300_K": {"frequency_THz": {"pure": 2.3}, "free_path_nm": {"pure": 140}}, "mean_scattering_rates_of_phonons_at_300_K_per_ns": {"1.5 THz": {"by_the_defects": 6.1, "by_their_mass_alone": 0.04, "by_their_bonds_alone": 6.3, "in_the_pure_crystal": 11}, "2 THz": {"by_the_defects": 30, "by_their_mass_alone": 0.13, "by_their_bonds_alone": 31, "in_the_pure_crystal": 18}, "3 THz": {"by_the_defects": 140, "by_their_mass_alone": 1.5, "by_their_bonds_alone": 140, "in_the_pure_crystal": 66}, "4 THz": {"by_the_defects": 130, "by_their_mass_alone": 4.0, "by_their_bonds_alone": 130, "in_the_pure_crystal": 130}}}, "lowest_resonance": {"frequency_THz": 2.4}, "the_guest's_neighbours": [{"to": "1 O", "distance_Å": 1.72, "stretching_constant_eV_per_Å2": 24.6}, {"to": "3 O", "distance_Å": 1.73, "stretching_constant_eV_per_Å2": 23.1}], "Zn's_neighbours_in_the_pure_crystal": [{"to": "3 O", "distance_Å": 1.98, "stretching_constant_eV_per_Å2": 5.6}, {"to": "1 O", "distance_Å": 1.99, "stretching_constant_eV_per_Å2": 5.2}], "principal_stiffnesses_against_moving_that_atom_alone_eV_per_Å2": {"V": [45.8, 47.9, 47.9], "Zn in the pure crystal": [10.6, 11.4, 11.4]}}, "PBEsol": {"mean_conductivity_at_300_K_without_free_carriers_W_per_m_K": {"pure": 44.0, "1e17 per cm³": 43.9, "1e18 per cm³": 43.3, "1e19 per cm³": 38.5, "1e20 per cm³": 23.3, "1e21 per cm³": 9.03}, "defects_per_cm3_that_lower_it_by": {"a tenth": 7.7e+18, "half": 1.2e+20}, "with_1e20_defects_per_cm3": {"fall_at_300_K_percent": 47, "added_thermal_resistivity_at_300_K_m_K_per_kW": 20, "conductivity_at_300_K_with_part_of_the_scattering_W_per_m_K": {"the change of mass alone": 43.3, "the change of the bonds alone": 23.2}, "other_conductivities_W_per_m_K": {"across c, at 300 K": {"pure": 42.8, "with_defects": 22.9}, "along c, at 300 K": {"pure": 46.3, "with_defects": 24.0}, "at 200 K": {"pure": 75.2, "with_defects": 32.8}, "at 400 K": {"pure": 30.4, "with_defects": 18.1}, "at 600 K": {"pure": 17.9, "with_defects": 12.5}, "with boundaries that limit free paths to 20 nm, at 300 K": {"pure": 10.4, "with_defects": 7.04}, "with boundaries that limit free paths to 100 nm, at 300 K": {"pure": 20.8, "with_defects": 11.5}, "with boundaries that limit free paths to 1000 nm, at 300 K": {"pure": 34.5, "with_defects": 17.7}}, "below_which_half_of_the_heat_is_carried_by_relaxation_times_at_300_K": {"frequency_THz": {"pure": 2.2}, "free_path_nm": {"pure": 110}}, "mean_scattering_rates_of_phonons_at_300_K_per_ns": {"1.5 THz": {"by_the_defects": 4.9, "by_their_mass_alone": 0.048, "by_their_bonds_alone": 5.1, "in_the_pure_crystal": 13}, "2 THz": {"by_the_defects": 25, "by_their_mass_alone": 0.17, "by_their_bonds_alone": 26, "in_the_pure_crystal": 22}, "3 THz": {"by_the_defects": 120, "by_their_mass_alone": 2.3, "by_their_bonds_alone": 120, "in_the_pure_crystal": 77}, "4 THz": {"by_the_defects": 110, "by_their_mass_alone": 4.6, "by_their_bonds_alone": 100, "in_the_pure_crystal": 120}}}, "lowest_resonance": {"frequency_THz": 2.4}, "the_guest's_neighbours": [{"to": "1 O", "distance_Å": 1.74, "stretching_constant_eV_per_Å2": 22.5}, {"to": "3 O", "distance_Å": 1.75, "stretching_constant_eV_per_Å2": 21.2}], "Zn's_neighbours_in_the_pure_crystal": [{"to": "4 O", "distance_Å": 1.97, "stretching_constant_eV_per_Å2": 5.6}], "principal_stiffnesses_against_moving_that_atom_alone_eV_per_Å2": {"V": [40.8, 42.5, 42.5], "Zn in the pure crystal": [10.4, 10.9, 10.9]}}}, "agreement": "At 300 K, 1e20 of these defects per cm³ lower the mean conductivity by 48% in r²SCAN, 51% in HSE06 and 47% in PBEsol. So the methods agree closely on the added resistivity, whose largest value is 1.02 times the smallest. Beside that of the Zn that it replaces, the guest's mean stiffness is 292% higher in r²SCAN, 322% higher in HSE06 and 292% higher in PBEsol. In every method the change of the bonds alone scatters more than that of mass. The lowest resonance is at 2.5 THz in r²SCAN, 2.4 THz in HSE06 and 2.4 THz in PBEsol.", "structure": {"host": {"cell_in_Å": {"r²SCAN": {"a": 3.241, "c": 5.22}, "HSE06": {"a": 3.255, "c": 5.244}, "PBEsol": {"a": 3.236, "c": 5.225}}, "sites_in_r²SCAN": [["Zn", "2b", 0.3333, 0.6667, -0.0003], ["O", "2b", 0.3333, 0.6667, 0.3793]], "starting_structure": "a measured one from the Crystallography Open Database"}, "the_guest's_place_in_r²SCAN_as_fractions_of_the_cell": [0.333, 0.666, 0.002], "nearby_atoms_in_r²SCAN_in_Å_from_the_guest_with_x_along_a_and_y_in_the_plane_of_a_and_b": [["V", 0.0, 0.0, 0.0], ["O", 0.0, 0.0, 1.74], ["O", 1.44, -0.83, -0.55], ["O", 0.0, 1.66, -0.55], ["O", -1.44, -0.83, -0.55], ["O", 0.0, 0.0, -3.2], ["Zn", 1.74, -1.0, 2.68], ["Zn", -1.74, -1.0, 2.68], ["Zn", 1.64, -0.95, -2.76], ["Zn", 0.0, 2.0, 2.68], ["Zn", 0.0, 1.89, -2.76], ["Zn", -3.35, 0.06, 0.02], ["Zn", -1.64, -0.95, -2.76], ["Zn", -1.63, -2.93, 0.02], ["Zn", -1.73, 2.88, 0.02], ["Zn", 1.63, -2.93, 0.02], ["Zn", 3.35, 0.06, 0.02], ["Zn", 1.73, 2.88, 0.02]]}, "notes": {"on all the methods": ["These values are for this defect alone, spread at random, with no clusters or precipitates. The higher concentrations may be far more than the crystal can dissolve.", "A charged defect comes with free carriers or with other defects that balance its charge, and their own scattering is left out, as is any heat that carriers conduct. For a shallow dopant, the free carriers can scatter more than the dopant does.", "The charge's pull on the ions is included only within the supercell. In 16 tests in r²SCAN, carrying it on to 11 Å by Coulomb's law typically raised the added resistivity by about 10% (from −4 to +21%), so it's probably a little low here, unless other charges screen that pull. The rates at the lowest frequencies typically rose by half, and at most nearly threefold, while some others fell. In 56 more tests it moved the lowest resonance by over 10% in about a tenth, and at most by a factor of two.", "Spin–orbit coupling is left out.", "In r²SCAN, the added resistivity at 1e20 per cm³ changes by 4.2% without the finest mesh of wavevectors, by relaxation times, and by 13% if the second neighbours' own force constants come from the strain alone.", "The pure crystal's own force constants and scattering rates were calculated once beforehand, in 715 core-hours, which the runs below leave out.", "VASP prints its BRMIX warning once in a charged cell's first, rough run, since that starts from neutral atoms' density. That one is harmless."]}, "run_times": ["r²SCAN relaxation in VASP, 3 runs (72 to 192 atoms): 1,330 to 2,436 s each on 32 vCPUs (AMD EPYC, Intel Xeon).", "r²SCAN relaxation in VASP (72 atoms): 189 s on 16 vCPUs (Intel Xeon).", "r²SCAN force constants in VASP, 2 runs (72 atoms): 2,265 to 2,508 s each on 16 vCPUs (Intel Xeon).", "the change in the force constants, and the supercell's stability, 8 runs: 1 to 2 s each on 4 vCPUs (AMD EPYC, Intel Xeon).", "r²SCAN force constants in VASP, 3 runs (192 atoms): 3,118 to 4,780 s each on 32 vCPUs (AMD EPYC, Intel Xeon).", "the T-matrix, and the Boltzmann equation in phono3py, 3 runs: 205 to 266 s each on 16 vCPUs (AMD EPYC, Intel Xeon).", "the scattering's phase shifts, for any resonances, 3 runs: 70 to 81 s each on 16 vCPUs (AMD EPYC, Intel Xeon).", "HSE06 relaxation in VASP (72 atoms): 1,164 s on 32 vCPUs (AMD EPYC).", "HSE06 force constants in VASP, 3 runs (72 atoms): 1,175 to 1,671 s each on 32 vCPUs (AMD EPYC, Intel Xeon).", "PBEsol relaxation in VASP (72 atoms): 380 s on 16 vCPUs (Intel Xeon).", "PBEsol force constants in VASP (72 atoms): 1,092 s on 16 vCPUs (Intel Xeon)."]}